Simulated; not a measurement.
{"formula": "Ca3OSe2", "space_group": "C2/c", "property": "band gap", "method": {"name": "HSE06, without phonons or spin–orbit coupling, but for the values that name the coupling", "program": "dft", "known_error": "In our tests on 150 semiconductors to which it gave 1 to 4 eV, HSE06 missed the measured gap by 0.3 eV on average, and was up to about 1 eV too narrow in ionic ones."}, "notes": ["The change that spin–orbit coupling makes to the gap is from HSE06 made self-consistent with it.", "In our tests on 16 gaps under 4 eV, HSE06 with the coupling was 0.2 eV narrower than measured on average, and it can be 1 eV narrower in an ionic crystal."], "values": {"band_gap_eV": 3.83, "gap_type": "direct", "valence_top_at": "Γ", "conduction_bottom_at": "Γ", "least_direct_gap_eV": 3.83, "band_gap_with_spin_orbit_eV": 3.73, "least_direct_gap_with_spin_orbit_eV": 3.73}, "structure": {"cell": {"a": 6.369, "b": 12.688, "c": 13.916, "beta": 94.04}, "sites": [["Ca", "4e", 0, 0.0107, 0.25], ["Ca", "4e", 0, 0.4027, 0.25], ["Ca", "8f", 0.1859, 0.3281, 0.8681], ["Ca", "8f", 0.2321, 0.0953, 0.5349], ["O", "8f", 0.2241, 0.4966, 0.8368], ["Se", "8f", 0.2227, 0.207, 0.3464], ["Se", "8f", 0.2384, 0.1042, 0.9258]], "relaxed_in": "r²SCAN", "starting_structure": "a calculated one from the Alexandria database"}, "ground_state": {"method": "r²SCAN", "program": "dft", "energy_above_hull_meV_per_atom": 103, "band_gap_eV": 3.46, "magnetic_order": "none"}, "run_times": {"this_property": ["HSE06 single point with band energies (24 atoms, 12 k-points, bands at 5 k-points): 36 s on 16 vCPUs (AMD EPYC).", "r²SCAN+SOC single point with band energies (24 atoms, 12 k-points, with a search for the band edges over many further k-points): 33 s on 16 vCPUs (AMD EPYC).", "HSE06+SOC single point (24 atoms, 12 k-points): 88 s on 32 vCPUs (AMD EPYC).", "Together these used 65 vCPU-minutes."]}}